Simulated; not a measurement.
{"formula": "CsKTeO3", "space_group": "P-3m1", "property": "band gap", "method": {"name": "HSE06, without phonons or spin–orbit coupling, but for the values that name the coupling", "program": "dft", "known_error": "In our tests on crystals other than halides to which it gave 4 to 6 eV, HSE06 missed 14 measured band gaps by 0.4 eV on average, nearly always too narrow, and 28 edges of absorption by as much, either way."}, "notes": ["The change that spin–orbit coupling makes to the gap is from HSE06 made self-consistent with it."], "structure": {"cell": {"a": 6.436, "c": 7.566}, "sites": [["Cs", "2d", "1/3", "2/3", 0.1382], ["K", "1a", 0, 0, 0], ["K", "1b", 0, 0, 0.5], ["Te", "2d", "1/3", "2/3", 0.6518], ["O", "6i", 0.1843, 0.8157, 0.7624]], "relaxed_in": "r²SCAN", "starting_structure": "a calculated one, made by putting other elements into a structure from the Materials Project or the Crystallography Open Database and relaxing it with the learned potential PET-OMat"}, "values": {"band_gap_eV": 4.68, "gap_type": "indirect", "valence_top_at": "L", "conduction_bottom_at": "K", "least_direct_gap_eV": 4.84, "least_direct_gap_at": "H", "band_gap_with_spin_orbit_eV": 4.67, "least_direct_gap_with_spin_orbit_eV": 4.83}, "ground_state": {"method": "r²SCAN", "program": "dft", "energy_above_hull_meV_per_atom": 0, "band_gap_eV": 3.85, "band_gap_with_spin_orbit_eV": 3.85, "magnetic_order": "none"}, "run_times": {"this_property": ["HSE06 single point with band energies, 2 runs (12 atoms, 18 k-points): 9 s (bands at 3 k-points) and 10 s (bands at 1 k-point) on 16 vCPUs (AMD EPYC).", "HSE06+SOC single point with band energies (12 atoms, 18 k-points, bands at 1 k-point): 33 s on 16 vCPUs (AMD EPYC).", "Together these used 14 vCPU-minutes."]}}